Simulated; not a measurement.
{"material": "amorphous As₄₅Te₅₅", "family": "infrared chalcogenide glasses", "design": {"base": "Te", "second": "As", "second_percent": 45, "third": null, "third_percent": 0, "fourth": null, "fourth_percent": 0}, "nominal_atomic_percent": {"As": 45.0, "Te": 55.0}, "method": "One cell of this glass, which learned potentials quenched from the melt and DFT then relaxed. One cell's values scatter about the glass's. The melts were cooled under a load, which was chosen to bring six trial glasses near their measured densities. So fast a quench leaves more disorder than a real glass has, and the composition may really crystallise or unmix. VASP then calculated the cells in r²SCAN+rVV10 at one k-point, without spin. A cell counts as relaxed if no force is over 0.15 eV/Å. A learned potential proposes how the ions follow a strain or a field, and directions in which it slides are pinned. That can leave one cell's modulus a fifth too high. The moduli are Voigt's averages, an upper bound. Neighbours are counted within 0.4 Å of the sum of their covalent radii but not across four-membered rings, and their means are over the atoms. The mean bond length averages each kind of bond's median. The formation energy is from the elements' crystals and molecules, whose runs had their own cutoff and k-meshes, with no correction. The electrons' responses are plain r²SCAN's. The spectrum is of independent electrons on a finer mesh, with the empty bands raised by HSE06's shift. Tauc's line is fitted where α is 100,000 to 400,000 per cm. The index is at 1550 nm, from that spectrum alone. The index leaves out the defects' absorption, below the Tauc gap or under 0.25 eV in r²SCAN. A nearly gapless cell's index can be a fifth from the others'.", "check_against_measurements": {"summary": "Against measurements on chalcogenide films and glasses, this method's mean error, and its root-mean-square error in a change, were: density 3% low and 4% (32 cases, and 1 with no value); Young's modulus 14% low and 20% (32 cases); index 7% high and 11% (18 cases); dielectric constant κ 4% high and 24% (8 cases, and 2 with no value); Tauc gap 22% low and 29% (27 cases). Over amorphous materials of all sorts, they were 1% high and 2% for 50 bond lengths, and 1% high and 13% for 53 coordination numbers. Between like materials the Tauc gap did no better than predicting no change. There were too few cases to judge dielectric constant κ. No formation energy or thermal conductivity was compared.", "properties": {"density": {"bar": "met", "least_change_taken_as_resolved": "10%"}, "Young's modulus": {"bar": "missed, with an error in a change of 20%, against a bar of 13% and 44% for predicting no change", "least_change_taken_as_resolved": "22%"}, "refractive index": {"bar": "missed, with an error in a change of 11%, against a bar of 3.5% and 22% for predicting no change", "least_change_taken_as_resolved": "13%"}, "mean bond length": {"bar": "missed, with an error in a change of 2.7% among films, against a bar of 2% and 22% for predicting no change", "least_change_taken_as_resolved": "4%"}, "mean coordination number": {"bar": "missed, with an error in a change of 13% (15% among films), against a bar of 10% and 69% for predicting no change", "least_change_taken_as_resolved": "17%"}}, "failed": {"Tauc gap, between like materials": "an error in a change of 29%, against a bar of 9% and 24% for predicting no change"}}, "atoms_in_the_cell": {"As": 44, "Te": 54}, "density_g_per_cm3": 5.351, "youngs_modulus_gpa": 18.497, "mean_coordination": 2.51, "mean_bond_length_angstrom": 2.647, "formation_energy_ev_per_atom": 0.115, "bulk_modulus_gpa": 16.271, "shear_modulus_gpa": 7.057, "failures": [], "structure_from_the_learned_potential": {"cubic_cell_side_angstrom": 14.581, "positions_angstrom": {"As": [[7.117, 6.481, 0.702], [5.657, 0.021, 8.012], [12.507, 3.667, 1.363], [7.618, 2.168, 5.337], [4.573, 1.837, 10.757], [10.486, 4.168, 3.724], [0.109, 3.741, 5.693], [9.429, 0.296, 2.184], [7.114, 8.661, 14.06], [1.106, 0.265, 10.929], [12.221, 11.739, 6.922], [0.86, 10.321, 8.003], [2.962, 10.602, 3.525], [10.431, 9.819, 3.941], [1.629, 8.061, 1.274], [3.802, 2.526, 4.975], [8.099, 3.276, 9.389], [1.332, 2.364, 0.124], [0.846, 2.52, 7.683], [6.014, 7.516, 9.807], [13.921, 10.554, 2.573], [8.886, 4.346, 5.642], [7.31, 12.12, 0.52], [0.508, 14.175, 13.229], [7.878, 2.626, 12.904], [8.357, 4.629, 11.436], [8.725, 10.086, 0.661], [5.057, 6.807, 2.08], [5.007, 14.001, 11.28], [10.638, 10.535, 8.382], [13.678, 3.077, 13.809], [9.963, 10.262, 13.098], [12.223, 9.67, 13.972], [13.469, 12.682, 10.061], [1.175, 13.86, 2.019], [9.002, 8.027, 12.599], [7.048, 5.438, 4.391], [7.98, 9.71, 3.404], [7.456, 9.391, 5.877], [13.313, 0.57, 10.341], [10.319, 3.975, 8.519], [3.881, 8.06, 0.315], [14.176, 12.042, 12.348], [11.214, 7.717, 0.502]], "Te": [[4.966, 9.995, 1.709], [13.433, 0.844, 7.719], [3.55, 13.07, 13.262], [11.679, 6.318, 12.819], [7.24, 12.357, 3.176], [9.198, 13.862, 14.36], [10.897, 12.356, 10.306], [11.723, 3.724, 10.687], [3.833, 13.069, 9.124], [2.022, 8.121, 3.868], [13.722, 9.769, 6.067], [11.608, 2.033, 4.793], [1.123, 10.577, 0.651], [1.93, 11.209, 11.448], [2.086, 2.647, 11.269], [3.675, 13.492, 2.664], [12.262, 6.328, 4.26], [2.802, 8.653, 7.282], [2.518, 4.816, 5.626], [8.894, 6.21, 8.647], [14.143, 5.032, 9.71], [10.41, 12.174, 5.053], [7.795, 13.121, 8.266], [11.996, 11.661, 1.134], [3.999, 10.935, 5.978], [5.221, 2.737, 13.105], [4.744, 0.496, 0.585], [11.848, 8.323, 9.2], [4.531, 9.265, 11.142], [5.986, 5.748, 11.773], [9.15, 0.689, 6.973], [2.352, 0.774, 6.316], [14.457, 6.343, 13.099], [12.621, 0.621, 13.649], [0.199, 12.552, 4.087], [6.978, 11.363, 11.063], [5.259, 14.133, 5.489], [2.086, 4.858, 0.497], [5.953, 7.271, 5.945], [2.518, 5.93, 8.961], [8.385, 1.055, 10.908], [10.275, 4.008, 0.023], [2.815, 7.007, 11.503], [8.498, 2.738, 1.897], [4.45, 4.184, 1.893], [8.185, 9.022, 10.215], [8.707, 6.824, 2.796], [14.314, 9.129, 10.117], [12.051, 0.815, 2.268], [13.447, 5.643, 7.038], [13.285, 6.414, 1.591], [0.873, 1.817, 2.705], [9.833, 8.222, 5.996], [5.653, 3.383, 6.691]]}}, "structure_relaxed_by_dft": {"cubic_cell_side_angstrom": 14.677, "positions_angstrom": {"As": [[7.211, 6.512, 0.753], [5.717, 14.587, 8.213], [12.645, 3.696, 1.322], [7.658, 2.267, 5.359], [4.525, 1.745, 10.783], [10.475, 4.177, 3.632], [0.125, 3.824, 5.708], [9.613, 0.231, 2.124], [7.12, 8.687, 14.162], [1.034, 0.18, 11.025], [12.33, 11.83, 7.083], [0.811, 10.371, 8.112], [2.898, 10.631, 3.551], [10.547, 9.968, 3.979], [1.702, 7.913, 1.395], [3.807, 2.7, 4.908], [8.106, 3.599, 9.422], [1.371, 2.242, 0.048], [0.797, 2.896, 7.97], [6.043, 7.627, 10.104], [13.973, 10.517, 2.668], [8.978, 4.382, 5.63], [7.312, 12.272, 0.549], [0.363, 14.254, 13.35], [7.936, 2.595, 12.86], [8.463, 4.736, 11.582], [8.664, 10.174, 0.707], [5.13, 6.674, 2.129], [4.938, 14.006, 11.444], [10.638, 10.62, 8.47], [13.834, 3.153, 13.836], [10.051, 10.345, 13.326], [12.338, 9.717, 14.133], [13.388, 12.822, 10.124], [1.352, 13.698, 1.969], [9.078, 8.114, 12.743], [7.113, 5.524, 4.387], [8.082, 9.919, 3.482], [7.516, 9.477, 5.95], [13.351, 0.621, 10.432], [10.332, 4.267, 8.501], [3.978, 8.061, 0.414], [14.063, 12.145, 12.441], [11.307, 7.722, 0.51]], "Te": [[5.032, 9.966, 1.884], [13.633, 1.034, 7.831], [3.316, 13.039, 13.281], [11.834, 6.455, 12.852], [7.439, 12.525, 3.24], [9.333, 13.833, 14.429], [10.817, 12.478, 10.383], [11.934, 3.964, 10.55], [3.987, 12.904, 9.26], [1.975, 8.171, 3.983], [13.749, 9.835, 6.169], [11.679, 2.073, 4.725], [0.972, 10.343, 0.657], [1.749, 11.217, 11.605], [2.054, 2.563, 11.324], [3.849, 13.469, 2.709], [12.111, 6.439, 4.251], [2.8, 8.755, 7.428], [2.533, 4.934, 5.55], [9.074, 6.568, 8.705], [14.527, 4.944, 9.511], [10.655, 12.325, 5.107], [7.791, 13.158, 7.404], [12.149, 11.723, 1.192], [3.909, 10.939, 5.983], [5.27, 2.637, 13.131], [4.802, 0.431, 0.574], [11.819, 8.398, 9.343], [4.42, 9.253, 11.384], [6.072, 5.777, 11.981], [9.092, 0.892, 7.17], [2.484, 0.727, 6.152], [14.57, 6.401, 13.373], [12.625, 0.734, 13.651], [0.284, 12.535, 4.079], [7.024, 11.56, 11.654], [5.014, 14.32, 5.699], [2.195, 4.68, 0.594], [6.049, 7.348, 5.968], [2.781, 5.818, 8.925], [8.38, 1.247, 10.664], [10.416, 3.933, 14.598], [2.805, 6.938, 11.515], [8.688, 2.677, 1.789], [4.675, 4.045, 1.753], [8.133, 9.311, 10.539], [8.769, 6.947, 2.876], [14.396, 9.115, 10.209], [12.235, 0.797, 2.261], [13.571, 5.88, 6.769], [13.422, 6.422, 1.584], [0.893, 1.543, 2.578], [9.922, 8.415, 6.082], [5.651, 3.416, 6.686]]}}, "run_times": ["melt and quench on a learned NEP in LAMMPS, and an anneal on PET-MAD-S 1.6, 6 runs (98 to 102 atoms): 725 to 747 s each on 4 vCPUs (Intel Xeon).", "r²SCAN+rVV10 relaxation in VASP, 6 runs (98 to 102 atoms): 539 to 2,000 s each on 16 vCPUs (AMD EPYC, Intel Xeon).", "r²SCAN response to a field in VASP, with no result, 3 runs: 82 to 168 s each on 16 vCPUs (AMD EPYC, Intel Xeon).", "r²SCAN+rVV10 elastic constants in VASP, 6 runs (98 to 102 atoms): 631 to 1,922 s each on 16 vCPUs (AMD EPYC, Intel Xeon).", "HSE06 levels in VASP, 4 runs (98 to 102 atoms): 223 to 343 s each on 16 vCPUs (AMD EPYC, Intel Xeon).", "r²SCAN optical spectrum in VASP, 4 runs (98 to 102 atoms): 466 to 738 s each on 16 vCPUs (AMD EPYC, Intel Xeon).", "r²SCAN response to a field in VASP (102 atoms): 8,924 s on 16 vCPUs (AMD EPYC).", "r²SCAN+rVV10 force constants in VASP (102 atoms): 683 s on 16 vCPUs (AMD EPYC)."]}